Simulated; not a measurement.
{"formula": "Ca2CuAu7", "space_group": "P-4m2", "property": "Mössbauer parameters", "of": {"nucleus": "197Au"}, "method": {"name": "r²SCAN", "program": "dft", "known_error": "Those of linear gold(I) were 11 to 38% too small, and those of square-planar gold(III) up to 1.9 mm/s off, most of all where the measured one is near zero."}, "notes": ["Spin–orbit coupling is left out, which can move the gradients at and beside Au. In our tests it moved some heavy elements' by next to nothing, and Bi's in Bi₂Se₃ by over half.", "The line was fitted to shifts from −1.47 to +2.45 mm/s, so one outside that range may be further off."], "structure": {"cell": {"a": 3.932, "c": 13.272}, "sites": [["Ca", "2g", 0, 0.5, 0.2452], ["Cu", "1a", 0, 0, 0], ["Au", "1b", 0.5, 0.5, 0], ["Au", "1c", 0.5, 0.5, 0.5], ["Au", "1d", 0, 0, 0.5], ["Au", "2g", 0, 0.5, 0.6546], ["Au", "2g", 0, 0.5, 0.8567]], "relaxed_in": "r²SCAN", "starting_structure": "a calculated one from the Alexandria database"}, "values": {"sites": {"Au1": {"isomer_shift_mm_per_s": null, "quadrupole_splitting_mm_per_s": 0.45, "Vzz_1e21_V_per_m2": 4.23, "asymmetry": 0, "Vzz_axis": "along c"}, "Au2": {"isomer_shift_mm_per_s": null, "quadrupole_splitting_mm_per_s": 1.52, "Vzz_1e21_V_per_m2": 14.4, "asymmetry": 0, "Vzz_axis": "along c"}, "Au3": {"isomer_shift_mm_per_s": null, "quadrupole_splitting_mm_per_s": 1.59, "Vzz_1e21_V_per_m2": 15.0, "asymmetry": 0, "Vzz_axis": "along c"}, "Au4": {"isomer_shift_mm_per_s": null, "quadrupole_splitting_mm_per_s": -3.63, "Vzz_1e21_V_per_m2": -34.2, "asymmetry": 0.06, "Vzz_axis": "along c (towards a neighbouring Au)"}, "Au5": {"isomer_shift_mm_per_s": null, "quadrupole_splitting_mm_per_s": -3.75, "Vzz_1e21_V_per_m2": -34.2, "asymmetry": 0.45, "Vzz_axis": "along c (towards a neighbouring Au)"}}}, "ground_state": {"method": "r²SCAN", "program": "dft", "energy_above_hull_meV_per_atom": 79, "magnetic_order": "none"}, "notes_on_the_results": {"notes": ["The parameters are for atoms at rest. Velocities are for the γ ray of 77.3 keV. The splitting has the sign of eQVzz, for the ground level's tabulated quadrupole moment Q of +547 mb (Stone, IAEA, INDC(NDS)-0833, 2021). A site's number counts its element's sites in the structure's order.", "At Au1 the isomer shift comes out as +2.05 mm/s.", "At Au2 the isomer shift comes out as +1.00 mm/s.", "At Au3 the isomer shift comes out as +1.11 mm/s.", "At Au4 the isomer shift comes out as +4.11 mm/s.", "At Au5 the isomer shift comes out as +4.34 mm/s.", "By Löwdin's projections in the DFT code, Au3's d orbitals hold 9.76 electrons, and dxy + dx²−y² − (dxz + dyz)/2 − dz² is −0.02, with z along the axis of Vzz; Au4's d orbitals hold 9.73 electrons, and dxy + dx²−y² − (dxz + dyz)/2 − dz² is +0.04, with z along the axis of Vzz; Au5's d orbitals hold 9.73 electrons, and dxy + dx²−y² − (dxz + dyz)/2 − dz² is +0.03, with z along the axis of Vzz. These counts move charge from anions to cations, so they compare only between sites with like neighbours, and to about 0.03 electron. A positive imbalance makes Vzz more positive, but uneven p orbitals, which aren't counted, often outweigh it.", "The isomer shift is against a source in Pt, from the density at the nucleus by a straight line that is fitted to the measured shifts of 12 sites. It misses those by nearly a fifth of their range, so the shift isn't given as a value."]}, "run_times": {"this_property": ["r²SCAN single point with electric field gradients (10 atoms, 1,936 k-points): 4.1 min on 4 vCPUs (Intel Xeon).", "r²SCAN single point with electric field gradients on a coarser k-mesh as a check (10 atoms, 972 k-points): 2.1 min on 4 vCPUs (Intel Xeon).", "r²SCAN single point (10 atoms, 486 k-points): 1.7 min on 4 vCPUs (Intel Xeon).", "Together these used 32 vCPU-minutes."]}}